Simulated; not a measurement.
{"material": "amorphous Zr₀.₇Tb₀.₃O₁.₁₃N₀.₄₈ on GaN", "family": "amorphous insulators on GaN and silicon carbide", "design": {"channel": "GaN", "host": "Zr", "guest": "Tb", "share": 0.3, "nitrogen": 0.3}, "what": "one cell of amorphous Zr₀.₇Tb₀.₃O₁.₁₃N₀.₄₈", "formula": "Tb12Zr28N20O44", "method": "Quenched from the melt with the learned potential PET-MAD, which also gave the vibrations, and relaxed with its cell in r²SCAN (our DFT code). The gap with vibrations is from one snapshot, so its difference from the gap at rest is noisy. A gap is at Γ. It passes over one filled level for every 20 anions, and up to as many empty ones that are spread over fewer than ten atoms. The optical permittivity is from r²SCAN in VASP.", "check_against_measurements": {"summary": "Barriers for holes were compared with 18 photoemission values from three groups, mostly of simple oxides on GaN. A change of insulator within one group's values was 0.63 eV off, against 1.03 eV for predicting no change, but among the metal oxides alone it was hardly better than predicting no change. Barriers for electrons failed the same check (1.6 eV off, no better than no change), and oxynitrides, the interface's own dipole and the other properties are unchecked.", "properties": {"barrier for holes": {"bar": "missed, with an error in a change of 0.63 eV, where 0.5 was allowed and predicting no change gives 1.03", "least_change_taken_as_resolved": "0.65 eV"}}, "failed": {"barrier for electrons": "an error in a change of 1.63 eV, against a bar of 0.50 and 1.60 for predicting no change"}}, "known_limit": "Against 12 measured cases on GaN and SiC, ten of this method's conduction edges were within about 0.8 eV, as often high as low. MgO's was about 3 eV too low, and that of an oxide of Al and Ti 1.5 eV too high. So a change in the barrier for electrons between insulators was no better than predicting none. Where our DFT code holds a lanthanide's 4f shell in the core, it uses pslibrary's PAW files with an added f projector. That projector was set by agreement with VASP, so a repeat in VASP isn't wholly independent.", "caveats": ["The learned potential treated Tb as Y. DFT has Tb with its 4f shell in the core, so the edges leave out any 4f levels.", "By our own rule, a cell is partly crystallised if its cations' strongest Bragg peak is over half a perfect crystal's. Glassy ones have 0.15 to 0.4 of it, and some lie between.", "The hybrid's gaps of these glasses can miss those of real films by about 2 eV either way. Silica's is 9.9 eV against a measured 8.9 (Afanas'ev and Stesmans, 2000), and MgO's barriers on GaN are 2.3 eV for holes and 0.1 for electrons, against a measured 1.2 and 2.8 (Supardan and colleagues, 2019)."], "quench_ps": 14.1, "partly_crystallised": true, "density_g_cm3": 6.132, "optical_permittivity_zz": 5.122, "gap_ev": {"r2scan": 3.18, "hse06": 3.973, "dielectric_dependent_pbe0": 4.292, "dielectric_dependent_pbe0_with_vibrations": 4.085}, "cations": {"Tb": {"anions_around": 7.25, "median_bond_angstrom": 2.416}, "Zr": {"anions_around": 5.679, "median_bond_angstrom": 2.138}}, "largest_force_left_ev_angstrom": 0.042, "structure_from_learned_potential": {"lattice_angstrom": [[11.425, 0.0, 0.0], [0.0, 11.425, 0.0], [0.0, 0.0, 11.425]], "sites_fractional": [["O", 0.2367, 0.4741, 0.0442], ["O", 0.4512, 0.4488, 0.8173], ["O", 0.1364, 0.3624, 0.8487], ["O", 0.9553, 0.2844, 0.4145], ["N", 0.0398, 0.7002, 0.2228], ["O", 0.0935, 0.1999, 0.175], ["Zr", 0.5909, 0.7563, 0.8888], ["Zr", 0.3065, 0.7504, 0.8492], ["Zr", 0.1494, 0.9713, 0.7953], ["O", 0.7143, 0.248, 0.8586], ["Zr", 0.8353, 0.3186, 0.9574], ["O", 0.3632, 0.8699, 0.4411], ["N", 0.5685, 0.9919, 0.6365], ["Zr", 0.6586, 0.1026, 0.767], ["Zr", 0.2398, 0.0697, 0.1672], ["O", 0.3272, 0.6258, 0.5366], ["Tb", 0.0376, 0.1015, 0.3642], ["Zr", 0.4194, 0.9923, 0.7533], ["N", 0.9777, 0.2055, 0.9562], ["O", 0.0139, 0.0369, 0.7009], ["Tb", 0.1369, 0.6496, 0.6192], ["Tb", 0.4596, 0.9724, 0.2977], ["Zr", 0.9689, 0.0707, 0.0903], ["O", 0.2492, 0.5941, 0.7828], ["N", 0.503, 0.3435, 0.0308], ["N", 0.9961, 0.4507, 0.0756], ["Zr", 0.6634, 0.5709, 0.5034], ["O", 0.1192, 0.9707, 0.4934], ["O", 0.5206, 0.8122, 0.1822], ["N", 0.7459, 0.5271, 0.1798], ["Tb", 0.1785, 0.8499, 0.354], ["O", 0.8143, 0.6642, 0.5462], ["O", 0.6512, 0.9821, 0.3374], ["N", 0.2715, 0.0744, 0.6925], ["Zr", 0.8087, 0.9357, 0.2645], ["N", 0.44, 0.8, 0.7373], ["Tb", 0.3974, 0.5219, 0.3443], ["N", 0.6788, 0.9103, 0.8363], ["O", 0.7938, 0.985, 0.5794], ["Tb", 0.3466, 0.4589, 0.6542], ["N", 0.8813, 0.8034, 0.7109], ["N", 0.2566, 0.0845, 0.3365], ["O", 0.3033, 0.8881, 0.191], ["Zr", 0.128, 0.5421, 0.2009], ["Zr", 0.7036, 0.8454, 0.6601], ["Tb", 0.8734, 0.3647, 0.2567], ["Tb", 0.8633, 0.8652, 0.9026], ["N", 0.0885, 0.9649, 0.1903], ["O", 0.2764, 0.6523, 0.2569], ["O", 0.7825, 0.4651, 0.4115], ["Zr", 0.9672, 0.9084, 0.5761], ["O", 0.1616, 0.8136, 0.728], ["Zr", 0.8447, 0.6127, 0.7233], ["Zr", 0.4073, 0.4926, 0.9874], ["N", 0.5322, 0.4638, 0.5705], ["N", 0.4867, 0.5555, 0.1504], ["O", 0.2315, 0.4251, 0.3027], ["O", 0.2622, 0.1887, 0.0119], ["O", 0.7624, 0.4689, 0.6404], ["O", 0.01, 0.5724, 0.7358], ["O", 0.1489, 0.4588, 0.5779], ["O", 0.5196, 0.3672, 0.3179], ["Zr", 0.6366, 0.6746, 0.2065], ["Tb", 0.6288, 0.3971, 0.7577], ["O", 0.7115, 0.2289, 0.4114], ["N", 0.646, 0.2315, 0.6248], ["O", 0.433, 0.0838, 0.1417], ["Zr", 0.601, 0.4042, 0.1669], ["O", 0.9599, 0.7016, 0.9597], ["Tb", 0.913, 0.6518, 0.3744], ["Zr", 0.8437, 0.5822, 0.0361], ["O", 0.4798, 0.1173, 0.4487], ["Zr", 0.4383, 0.1833, 0.0007], ["O", 0.3028, 0.9294, 0.8901], ["O", 0.0449, 0.9519, 0.9415], ["O", 0.8778, 0.1095, 0.2368], ["O", 0.6028, 0.7476, 0.5423], ["Zr", 0.0556, 0.8141, 0.0899], ["O", 0.1271, 0.2066, 0.5214], ["N", 0.4341, 0.6839, 0.9599], ["Zr", 0.6553, 0.0753, 0.494], ["N", 0.803, 0.4892, 0.8909], ["Zr", 0.1328, 0.3665, 0.4381], ["O", 0.7717, 0.7584, 0.2913], ["O", 0.7072, 0.713, 0.0186], ["O", 0.9195, 0.9387, 0.3986], ["O", 0.0472, 0.7474, 0.4848], ["O", 0.6698, 0.6724, 0.7612], ["Zr", 0.369, 0.7346, 0.1286], ["Zr", 0.2929, 0.1289, 0.5118], ["Zr", 0.5198, 0.3, 0.4841], ["Tb", 0.0719, 0.2332, 0.713], ["O", 0.0195, 0.4875, 0.3361], ["Tb", 0.1004, 0.5517, 0.9016], ["O", 0.5646, 0.6215, 0.363], ["O", 0.9062, 0.2762, 0.6679], ["N", 0.5057, 0.1149, 0.8512], ["O", 0.7538, 0.3017, 0.112], ["Zr", 0.8081, 0.3211, 0.5354], ["Zr", 0.1162, 0.3035, 0.0188], ["O", 0.2006, 0.7242, 0.0121], ["Zr", 0.4338, 0.7662, 0.5607], ["N", 0.3402, 0.3077, 0.517], ["N", 0.8715, 0.9141, 0.0958]]}, "structure_after_r2scan": {"lattice_angstrom": [[11.685, -0.053, 0.632], [-0.053, 11.352, 0.018], [0.632, 0.018, 11.151]], "sites_fractional": [["O", 0.2554, 0.4782, 0.0392], ["O", 0.4216, 0.432, 0.8093], ["O", 0.1599, 0.3706, 0.8297], ["O", 0.9392, 0.2807, 0.4342], ["N", 0.0322, 0.7086, 0.2214], ["O", 0.1011, 0.2062, 0.1697], ["Zr", 0.6145, 0.7703, 0.9546], ["Zr", 0.3088, 0.7636, 0.8402], ["Zr", 0.1467, 0.9472, 0.7427], ["O", 0.7127, 0.2195, 0.8749], ["Zr", 0.8403, 0.3136, 0.9297], ["O", 0.3857, 0.85, 0.3942], ["N", 0.5732, 0.9664, 0.6512], ["Zr", 0.6546, 0.0775, 0.7855], ["Zr", 0.2502, 0.0777, 0.1592], ["O", 0.331, 0.6163, 0.5203], ["Tb", 0.0381, 0.1233, 0.3568], ["Zr", 0.3974, 0.0155, 0.7355], ["N", 0.9934, 0.2221, 0.9491], ["O", 0.9925, 0.0174, 0.697], ["Tb", 0.1437, 0.6747, 0.6128], ["Tb", 0.4801, 0.978, 0.2765], ["Zr", 0.9889, 0.0759, 0.0776], ["O", 0.269, 0.6017, 0.7698], ["N", 0.5291, 0.371, 0.9901], ["N", 0.0246, 0.4729, 0.0678], ["Zr", 0.642, 0.5511, 0.5293], ["O", 0.1376, 0.8826, 0.5658], ["O", 0.5403, 0.8208, 0.1471], ["N", 0.7447, 0.5344, 0.2058], ["Tb", 0.1689, 0.8524, 0.3441], ["O", 0.7806, 0.6573, 0.5655], ["O", 0.6612, 0.9824, 0.3295], ["N", 0.2525, 0.0978, 0.684], ["Zr", 0.8309, 0.9366, 0.2791], ["N", 0.3434, 0.8446, 0.672], ["Tb", 0.3877, 0.5246, 0.3338], ["N", 0.6879, 0.9105, 0.8564], ["O", 0.7829, 0.9353, 0.5382], ["Tb", 0.3263, 0.4471, 0.6505], ["N", 0.8725, 0.787, 0.7121], ["N", 0.2349, 0.0676, 0.3427], ["O", 0.322, 0.9048, 0.1746], ["Zr", 0.1306, 0.5532, 0.1956], ["Zr", 0.6938, 0.8148, 0.6719], ["Tb", 0.822, 0.3219, 0.2847], ["Tb", 0.8824, 0.8732, 0.8938], ["N", 0.1078, 0.971, 0.1599], ["O", 0.2691, 0.6683, 0.2599], ["O", 0.7775, 0.4542, 0.4413], ["Zr", 0.9522, 0.8861, 0.5739], ["O", 0.1334, 0.7746, 0.7956], ["Zr", 0.8343, 0.5957, 0.7435], ["Zr", 0.4142, 0.5132, 0.9676], ["N", 0.5267, 0.4139, 0.5753], ["N", 0.497, 0.5789, 0.1436], ["O", 0.2304, 0.4348, 0.2883], ["O", 0.2788, 0.2125, 0.0135], ["O", 0.7309, 0.4561, 0.677], ["O", 0.0039, 0.5781, 0.7283], ["O", 0.1484, 0.4731, 0.5691], ["O", 0.522, 0.3775, 0.2867], ["Zr", 0.6472, 0.6874, 0.2291], ["Tb", 0.5864, 0.346, 0.7673], ["O", 0.6839, 0.229, 0.3977], ["N", 0.6987, 0.1874, 0.6307], ["O", 0.4408, 0.1094, 0.1397], ["Zr", 0.6121, 0.4304, 0.134], ["O", 0.9651, 0.7097, 0.9649], ["Tb", 0.898, 0.6319, 0.384], ["Zr", 0.8669, 0.5777, 0.0585], ["O", 0.4728, 0.1088, 0.4676], ["Zr", 0.4475, 0.2106, 0.9946], ["O", 0.3008, 0.9447, 0.8788], ["O", 0.0466, 0.9696, 0.9193], ["O", 0.8862, 0.1193, 0.2458], ["O", 0.5663, 0.7032, 0.6169], ["Zr", 0.0614, 0.8149, 0.078], ["O", 0.1159, 0.2122, 0.5222], ["N", 0.4413, 0.7063, 0.9417], ["Zr", 0.6532, 0.0594, 0.5045], ["N", 0.8195, 0.4948, 0.9135], ["Zr", 0.1267, 0.3787, 0.4348], ["O", 0.7744, 0.7639, 0.3125], ["O", 0.7394, 0.7195, 0.0503], ["O", 0.9762, 0.9419, 0.3866], ["O", 0.0227, 0.7269, 0.4819], ["O", 0.6769, 0.6748, 0.8122], ["Zr", 0.3753, 0.7452, 0.1249], ["Zr", 0.2829, 0.1459, 0.4979], ["Zr", 0.5148, 0.2921, 0.4444], ["Tb", 0.0712, 0.2258, 0.7359], ["O", 0.02, 0.4852, 0.3376], ["Tb", 0.103, 0.5719, 0.8819], ["O", 0.5548, 0.632, 0.3919], ["O", 0.9084, 0.308, 0.7173], ["N", 0.4941, 0.1442, 0.8274], ["O", 0.7575, 0.3114, 0.1016], ["Zr", 0.816, 0.3175, 0.5761], ["Zr", 0.1287, 0.323, 0.0117], ["O", 0.2121, 0.7232, 0.02], ["Zr", 0.4305, 0.7599, 0.5328], ["N", 0.3312, 0.3182, 0.4731], ["N", 0.8842, 0.9241, 0.103]]}, "run_times": ["r²SCAN and HSE06 on the channel's crystal in our DFT code (4 atoms): 11 s on 16 vCPUs (Intel Xeon).", "melt, quench and vibrations of the glass with PET-MAD, 6 runs (104 atoms): 950 to 2,452 s each on 4 vCPUs (AMD EPYC, Intel Xeon).", "r²SCAN relaxation of the glass in our DFT code, 6 runs (104 atoms): 318 to 1,176 s each on 16 vCPUs (Intel Xeon).", "levels of the glass in our DFT code, once with HSE06 and twice with dielectric-dependent PBE0, 6 runs (104 atoms): 382 to 788 s each on 16 vCPUs (Intel Xeon).", "melt and quench of the insulator on the channel with PET-MAD, 10 runs (280 atoms): 781 to 2,419 s each on 16 vCPUs (AMD EPYC, Intel Xeon).", "r²SCAN relaxation of the stack in our DFT code, 10 runs (370 atoms): 454 to 1,360 s each on 16 vCPUs (Intel Xeon)."]}